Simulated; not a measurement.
{"formula": "Li2In2SiS6", "space_group": "Cc", "property": "relaxed structure and ground state", "method": {"name": "PBE", "program": "dft", "in_general": "The crystal is relaxed with density functional theory in a plane-wave PAW code, using PBE, a GGA functional, with spin. DFT starts from a learned potential's guess (PET-MAD or PET-OMat) where that lies near the starting structure, and from the starting structure too where the guess goes far. A few collinear magnetic orders are tried wherever a moment survives, and the relaxation keeps the starting symmetry unless such an order lowers it. All this is at 0 K, for perfectly ordered crystals, without zero-point energy, spin–orbit coupling, a Hubbard U or long-range dispersion forces."}, "values": {"volume_Å3_per_atom": 22.95, "density_g_per_cm3": 3.05, "formation_energy_eV_per_atom": -0.876, "band_gap_eV": 2.12, "least_direct_gap_eV": 2.12, "magnetic_order": "none"}, "structure": {"cell": {"a": 12.27, "b": 7.149, "c": 12.257, "beta": 110.05}, "sites": [["Li", "4a", 0, 0.102, 0], ["Li", "4a", 0.2083, 0.2954, 0.6596], ["In", "4a", 0.0203, 0.4018, 0.3087], ["In", "4a", 0.3445, 0.0684, 0.0042], ["Si", "4a", 0.2736, 0.2291, 0.248], ["S", "4a", 0.0159, 0.2536, 0.4916], ["S", "4a", 0.2008, 0.2535, 0.0638], ["S", "4a", 0.2069, 0.0177, 0.799], ["S", "4a", 0.2245, 0.4739, 0.3207], ["S", "4a", 0.3945, 0.23, 0.6181], ["S", "4a", 0.458, 0.2418, 0.3059]], "relaxed_in": "PBE", "starting_structure": "a measured one from the Crystallography Open Database", "before_relaxation": {"space_group": "Cc", "cell": {"a": 12.074, "b": 7.022, "c": 12.08, "beta": 110.06}, "sites": [["Li", "4a", 0, 0.0979, 0], ["Li", "4a", 0.2106, 0.3069, 0.6538], ["In", "4a", 0.0235, 0.402, 0.3089], ["In", "4a", 0.3443, 0.0703, 0.0039], ["Si", "4a", 0.2761, 0.2326, 0.2491], ["S", "4a", 0.0171, 0.2553, 0.4912], ["S", "4a", 0.2023, 0.2611, 0.0637], ["S", "4a", 0.2066, 0.0141, 0.7994], ["S", "4a", 0.2287, 0.4776, 0.3252], ["S", "4a", 0.397, 0.2287, 0.6183], ["S", "4a", 0.4616, 0.2431, 0.3035]]}}, "measured": ["Measured at an unlisted temperature: a = 12.074 Å, b = 7.022 Å, c = 12.080 Å and β = 110.06° (Yin et al., Inorganic Chemistry, 2012; COD 4329223). The relaxed volume is 5.0% larger. In the measured cell, the relaxed fractional coordinates put every atom within 0.11 Å of its measured place."], "notes_on_the_results": {"notes": ["Relaxed Li₂In₂SiS₆: space group Cc, 22 atoms in the primitive cell, 22.95 Å³ per atom, 3.05 g/cm³", "Neighbours: Li1 and Li2 have 4 S at 2.52 to 2.62 Å [LiS₄, with angles of 88 to 124°]. In1 and In2 have 4 S at 2.50 to 2.54 Å [InS₄ tetrahedron, angles 94 to 119°]. Si has 4 S (3 at 2.13 and 1 at 2.14 Å) [SiS₄ tetrahedron, angles 104 to 114°]. S1 and S5 have 2 In at 2.50 to 2.51 Å and 2 Li at 2.55 to 2.56 Å. S2, S3, S4 and S6 have 1 Si at 2.13 to 2.14 Å, 1 In at 2.51 to 2.54 Å and 1 Li at 2.52 to 2.62 Å. The shortest Li–Si distance is 3.57 Å, In–Si 3.58 Å, In–In 3.74 Å, Li–In 3.85 Å and Li–Li 3.87 Å.", "DFT ends in this structure both from the starting structure and from a learned potential's guess.", "Formation energy: −0.876 eV per atom, from bcc Li (space group Im-3m), tetragonal In (space group I4/mmm), Si (space group Fd-3m) and orthorhombic S₈ (space group Fddd).", "Magnetism: no moments survive from a start with parallel spins.", "Band gap (PBE): 2.12 eV, direct, at Γ."]}, "run_times": {"this_calculation": ["The learned potential PET-MAD, first guess at the structure, which DFT may not use (22 atoms): 13 s on 4 vCPUs (AMD EPYC).", "PBE single point, 3 runs (22 atoms): from 51 s (24 k-points, spin-polarised) to 52 s (81 k-points) on 4 vCPUs (Intel Xeon), summing to 2.6 min.", "PBE relaxation (22 atoms, 24 k-points, 8 steps): 20 s on 16 vCPUs (Intel Xeon).", "PBE relaxation (22 atoms, 15 k-points, 6 steps): 13 s on 4 vCPUs (AMD EPYC).", "PBE single point with band energies (22 atoms, 24 k-points, bands at 54 k-points): 10 s on 16 vCPUs (AMD EPYC).", "PBE single point with band energies (22 atoms, 24 k-points, bands at 5 k-points): 23 s on 4 vCPUs (Intel Xeon).", "Together these used 22 vCPU-minutes."]}}